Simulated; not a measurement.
{"formula": "Ba2US6", "space_group": "P4_2/nmc", "property": "lattice thermal conductivity", "of": {"temperature_K": 600}, "method": {"name": "the phonons' Boltzmann equation by relaxation times, with three-phonon and isotope scattering but none by spins, and wave-like tunnelling between branches, on forces from r²SCAN+rVV10", "program": "The DFT code and phono3py 4.13, with our own scripts for the force constants", "known_error": "In our tests near 300 K, some in PBEsol, crystals that were too anharmonic for this method or had imaginary modes came out at 0.3 to 4 times the measured value."}, "notes": ["The forces are those of the ferromagnetic state that was calculated, at 0 K. Heat that the spins carry is left out, and so is their scattering of phonons. That scattering would lower the lattice's part, above all where the spins are disordered. In our test at 300 K, MnF₂, MnO and MnTe, and NiO and Fe₂O₃ with a U, came out at 0.7 to 1.4 times their measured conductivities, but Cr₂O₃ at 3.4 times.", "An element's sites are numbered in the order in which the structure lists them.", "The vibrations are calculated without spin–orbit coupling, which can shift them with such heavy atoms.", "The remaining notes are on the crystal's structure and ground state.", "A partly filled 5f shell has several states in r²SCAN, and a calculation can end in one that is up to 0.1 eV per atom above the lowest, with another gap and another ranking of the magnetic orders.", "The ground state's moments on uranium are the spins alone, without the orbital moments that spin–orbit coupling brings. The real moments on uranium, and their order, may be quite different, or they may vanish.", "r²SCAN puts the filled 5f levels of uranium too high and the empty ones too low, so the real gap may be much wider than r²SCAN's.", "With spin–orbit coupling a gap in r²SCAN+rVV10 is usually too narrow, so it needn't be nearer the real one than the gap without.", "r²SCAN+rVV10 can choose the wrong magnetic order, or give one to a crystal that really has none."], "caution": "Some of these results are doubtful; see the notes after them.", "values": {"conductivity_W_per_m_K": null}, "structure": {"origin_choice": 2, "cell": {"a": 5.444, "c": 15.74}, "sites": [["Ba", "4c", 0.75, 0.25, 0.116], ["U", "2a", 0.75, 0.25, 0.75], ["S", "4d", 0.25, 0.25, 0.2274], ["S", "8g", 0.25, 0.559, 0.4166]], "relaxed_in": "r²SCAN+rVV10", "starting_structure": "a measured one from the Crystallography Open Database"}, "ground_state": {"method": "r²SCAN+rVV10", "program": "dft", "energy_above_hull_meV_per_atom": 0, "magnetic_order": "ferromagnetic", "kind_of_order_is_decided_in_this_method": false}, "notes_on_the_results": {"notes": ["The conductivity isn't settled, since the fitted force constants give imaginary phonons, among them one of 2i cm⁻¹ at Z (in the Brillouin zone of P4_2/nmc), moving the atoms mostly perpendicular to c, with 36% of its kinetic energy on U, 36% on Ba and 28% on S (20% on S2), which may be the fit's error or a real instability.", "With the imaginary modes simply left out, phono3py gives 1.0 W/(m K) at 600 K, as a mean over directions, with principal values from 0.53 to 1.3. That is by relaxation times and tunnelling, and without four-phonon scattering. It may be far off, and counts as no value. In our test in DFT, five real crystals with modes of up to 110i cm⁻¹ came out at 0.3 to 1.9 times their measured conductivities.", "Its harmonic spectrum, by frozen waves, isn't settled, since shifts of the atoms by about 0.003 Å changed the energy or the moments by more than harmonic forces allow. So its stability isn't known, and the same may have spoilt the numbers here.", "The remaining notes are on the crystal's structure and ground state.", "The magnetic order is undecided, since the lowest states are too close to rank with confidence.", "A distortion to a lower symmetry strains the crystal by up to 0.5% and shifts atoms by up to 0.02 Å, which is averaged out in the structure that is given."]}, "run_times": {"this_property": ["Drawing of randomly displaced supercells: 2 s on 4 vCPUs (AMD EPYC).", "r²SCAN+rVV10 single point, 70 runs (spin-polarised): from 80 s (54 atoms, 16 k-points) to 17 min (90 atoms, 20 k-points) on 16 vCPUs (AMD EPYC), summing to 6.9 h.", "PBEsol+U single point, 6 runs (18 atoms, spin-polarised): from 21 s (12 k-points, light settings) to 2.1 min (18 k-points) on 4 vCPUs (AMD EPYC), summing to 5.3 min.", "PBEsol+U single point (18 atoms, 18 k-points, spin-polarised): 70 s on 16 vCPUs (AMD EPYC).", "PBEsol+U search for the lowest filling of the orbitals, 3 runs (18 atoms, 9 k-points, spin-polarised, light settings): 29 s to 7.3 min each on 4 vCPUs (AMD EPYC), summing to 11 min.", "PBEsol+U relaxation, 2 runs (18 atoms, 18 k-points, spin-polarised): 2.0 min (4 steps) and 6.2 min (9 steps) on 4 vCPUs (AMD EPYC).", "PBEsol+U relaxation (18 atoms, 100 k-points, spin-polarised, 2 steps): 90 s on 16 vCPUs (AMD EPYC).", "PBEsol+U single point with band energies, 5 runs (18 atoms, 100 k-points, spin-polarised): from 33 s (bands at 17 k-points) to 57 s (bands at 45 k-points) on 16 vCPUs (AMD EPYC), summing to 3.9 min.", "PBEsol+U DFPT permittivity and Born charges with their ground state (18 atoms, 50 k-points, 144-point k-mesh for the field's response in a reduced basis, spin-polarised): 7.8 min on 16 vCPUs (AMD EPYC).", "phono3py, harmonic phonons, after a fit of force constants to given forces (18 atoms, 363 q-points): 59 s on 16 vCPUs (AMD EPYC).", "phono3py, phonon Boltzmann transport by relaxation times with three-phonon scattering, after a fit of force constants to given forces (18 atoms, 363 q-points): 2.1 min on 16 vCPUs (AMD EPYC).", "Together these used 116 vCPU-hours."]}}